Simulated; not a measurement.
{"formula": "C10H14N2O2S", "space_group": "P-1", "property": "refractive index and optical absorption", "method": {"name": "r²SCAN+rVV10 by independent particles, moved to HSE06's gap, without excitons, local fields, phonons or spin–orbit coupling", "program": "dft", "known_error": "In our tests on three crystals of molecules or rare-gas atoms the refractive index was 6 to 9% too high, partly because their relaxed cells are denser than the measured ones."}, "notes": ["Local fields, which are strong in a molecule or a molecular ion, would lower the index most along its bonds, and can halve the birefringence, though they hardly changed a carbonate's.", "The onsets rest on HSE06's gap, which is too narrow in such crystals, and leave out excitons, which lower a real edge and so take back much of that error, or reverse it. In our two tests, that gap lay 0.3 and 0.4 eV above the measured edge of absorption.", "Coordinates of k are in the reciprocal axes of the conventional cell.", "The remaining notes are on the crystal's structure and ground state.", "In a crystal of molecules, the gap in r²SCAN+rVV10 was typically 35 to 45% narrower than by G₀W₀ in our tests."], "values": {"refractive_index_at_long_wavelengths": 1.69, "electronic_permittivity": 2.85, "refractive_index_at_589_nm": 1.72, "refractive_index_at_589_nm_by_polarisation": {"at 32° from b": 1.64, "at 37° from a": 1.74, "at 36° from c": 1.78}, "birefringence_at_long_wavelengths": 0.129, "birefringence_at_589_nm": 0.146, "abbe_number": 29, "onset_of_direct_absorption_at_1_per_μm_eV": 4.83, "onset_above_band_gap_eV": 0.06, "onset_of_direct_absorption_at_10_per_μm_eV": 4.97, "direct_absorption_at_589_nm_per_μm": 0, "efficiency_of_an_ideal_solar_cell_0.5_μm_thick_by_direct_absorption_percent": 0.0}, "structure": {"cell": {"a": 8.029, "b": 8.129, "c": 9.824, "alpha": 76.89, "beta": 76.97, "gamma": 62.7}, "sites": [["C", "2i", -0.0143, 0.2325, 0.4473], ["C", "2i", 0.0055, 0.328, 0.3124], ["C", "2i", 0.1129, 0.1948, 0.5379], ["C", "2i", 0.1507, 0.3847, 0.2669], ["C", "2i", 0.2347, 0.9234, 0.0694], ["C", "2i", 0.2601, 0.2502, 0.4946], ["C", "2i", 0.321, 0.9807, 0.9264], ["C", "2i", 0.2767, 0.3456, 0.3584], ["C", "2i", 0.3273, 0.7265, 0.1375], ["C", "2i", 0.3996, 0.2078, 0.5909], ["H", "2i", 0.08, 0.2722, 0.0029], ["H", "2i", 0.1267, 0.8128, 0.5201], ["H", "2i", 0.098, 0.1184, 0.6425], ["H", "2i", 0.1655, 0.4569, 0.1607], ["H", "2i", 0.2212, 0.0263, 0.8511], ["H", "2i", 0.2445, 0.7029, 0.2377], ["H", "2i", 0.3441, 0.6308, 0.0676], ["H", "2i", 0.3538, 0.0976, 0.9254], ["H", "2i", 0.3299, 0.2826, 0.6821], ["H", "2i", 0.4504, 0.8648, 0.8894], ["H", "2i", 0.3923, 0.3862, 0.3237], ["H", "2i", 0.4698, 0.693, 0.1549], ["H", "2i", 0.4876, 0.7518, 0.4639], ["H", "2i", 0.5363, 0.9413, 0.3683], ["O", "2i", 0.1883, 0.4551, 0.8935], ["O", "2i", 0.2874, 0.6928, 0.7393], ["N", "2i", -0.0034, 0.2173, 0.0734], ["N", "2i", 0.083, 0.0331, 0.1384], ["S", "2i", 0.1396, 0.6384, 0.8101]], "relaxed_in": "r²SCAN+rVV10", "starting_structure": "a measured one from the Crystallography Open Database"}, "ground_state": {"method": "r²SCAN+rVV10", "program": "dft", "energy_above_hull_meV_per_atom": 225, "magnetic_order": "none"}, "notes_on_the_results": {"notes": ["Every transition is moved up by 0.91 eV, which makes the least direct gap 4.78 eV, as in HSE06. That is also its band gap, to within 0.02 eV.", "The transition across r²SCAN+rVV10's least direct gap, at the zone-boundary point k = (0.5, 0, 0), is forbidden or nearly so: its Kane energy 2|p|²/m is under 0.01 eV. The first transition at that point whose mean Kane energy is 1 eV or more lies 0.56 eV higher.", "Some polarisation reaches 1 per μm at 4.81 eV, and at 5.30 eV all of them do, a spread of 0.49 eV. The first polarisation lies at 32° from a and the last nearly perpendicular to the ac plane, 86° apart.", "Up to 12 eV, the mean ε₂, smoothed by 0.1 eV, has a peak of 4.0 at 6.1 eV."]}, "run_times": {"this_property": ["HSE06 single point with band energies (58 atoms, 12 k-points, bands at 7 k-points): 24 s on 16 vCPUs (AMD EPYC).", "r²SCAN+rVV10 single point with independent-particle optics (58 atoms, 48 k-points, 218 bands, k·p interpolation between the k-points): 61 s on 16 vCPUs (Intel Xeon).", "r²SCAN+rVV10 single point with independent-particle optics (58 atoms, 48 k-points, 1 k-point for the optics, 86 empty bands): 29 s on 16 vCPUs (AMD EPYC).", "Together these used 30 vCPU-minutes."]}}